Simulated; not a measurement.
{"formula": "Cu3TaTe2S2", "space_group": "Cmm2", "property": "lattice thermal conductivity", "of": {"temperature_K": 600}, "method": {"name": "the phonons' Boltzmann equation with three-phonon, four-phonon and isotope scattering, and wave-like tunnelling between branches, on forces from r²SCAN", "program": "The DFT code, phono3py 4.13 and FourPhonon 1.3, with our own scripts for the force constants", "known_error": "In our test of r²SCAN near 300 K on 7 crystals with such strongly damped phonons, it was typically a factor of 1.4 from the measured value, and mostly too low."}, "notes": ["Te and S are ordered here on sites with like surroundings, over which a real sample may mix them at random. The conductivity is the ordered model's. Scattering by disorder is left out, so the disordered alloy's may be several times lower, above all where it mixes unlike masses.", "The conductivity is a mean over directions, for the perfect lattice as it is at 0 K, whether or not that survives to this temperature.", "The force constants were fitted to the forces in 178 randomly displaced supercells, with Born charges found by perturbation theory with r²SCAN.", "The strongest bonds set the cubic forces' share, which says little of a loosely held atom.", "The carriers' medians are weighted by the heat that each mode carries, and that of the free path needn't be the product of the other two. These medians follow whichever modes still carry the heat, so more scattering can raise them.", "Branches are counted from the lowest at each wavevector.", "The phonons' mesh has 1,386 wavevectors, and a listed mode's share of the heat is that of all its equivalent wavevectors together. The modes nearest Γ also stand for the longer waves that the mesh misses, so their shares, and those of the lowest frequencies, depend on the mesh. The four-phonon rates are sampled at random, so the lifetime and share of a mode that is scattered mostly that way can be far off.", "Tunnelling between branches is in the conductivity, and is left out of the shares of the heat and of the medians.", "An element's sites are numbered in the order in which the structure lists them.", "Wavevectors q are in the reciprocal axes of the conventional cell.", "The values leave out spin–orbit coupling.", "The remaining notes are on the crystal's structure and ground state.", "r²SCAN puts Cu's and Ag's filled d levels too high, so such a compound's gap is typically 0.6 to 1.1 eV too narrow, and can close."], "caution": "Some of these results are doubtful; see the notes after them.", "structure": {"cell": {"a": 7.975, "b": 8.298, "c": 5.691}, "sites": [["Cu", "2a", 0, 0, 0], ["Cu", "4c", 0.25, 0.25, 0.4702], ["Ta", "2a", 0, 0, 0.4893], ["Te", "4d", 0.2724, 0, 0.7524], ["S", "4e", 0, 0.2257, 0.2532]], "relaxed_in": "r²SCAN", "starting_structure": "a calculated one, made by putting other elements into a structure from the Materials Project or the Crystallography Open Database and relaxing it with the learned potential PET-OMat"}, "values": {"conductivity_W_per_m_K": 2.1, "conductivity_by_axis_W_per_m_K": {"a": 2.3, "b": 2.2, "c": 1.9}, "isotopically_pure_conductivity_W_per_m_K": 2.2, "conductivity_in_100_nm_grains_W_per_m_K": 1.5, "conductivity_by_axis_within_one_100_nm_grain_W_per_m_K": {"a": 1.7, "b": 1.6, "c": 1.3}, "frequency_below_which_heat_is_carried_in_100_nm_grains_cm-1": {"50%": 41, "90%": 64}, "percent_of_heat_by_the_lowest_three_branches_in_100_nm_grains": 90, "lattice_thermal_diffusivity_mm2_per_s": 1.2, "isochoric_heat_capacity_MJ_per_m3_K": 1.73, "heat_carriers": {"median_free_path_nm": 32, "median_speed_km_per_s": 1.8, "median_lifetime_ps": 17, "percent_of_heat_capacity_that_carries_half_the_heat": 1.2}, "frequency_below_which_heat_is_carried_cm-1": {"50%": 39, "90%": 60}, "percent_of_heat_by_frequency_cm-1": {"0 to 20": 19, "20 to 30": 15, "30 to 40": 21, "40 to 50": 23, "50 to 60": 12, "60 to 70": 5, "over 70": 5}, "percent_of_heat_by_branch": {"1": 28, "2": 32, "3": 33, "4": 3, "5": 2, "6": 0, "7 to 24": 2}, "modes_that_carry_the_most_heat": [{"branch": 3, "at": "q = (0, 0, 1/11)", "equivalent_wavevectors": 2, "frequency_cm-1": 19, "speed_km_per_s": 3.4, "lifetime_ps": 75, "percent_of_heat": 2.5}, {"branch": 3, "at": "q = (1/9, 1/7, 1/11)", "equivalent_wavevectors": 8, "frequency_cm-1": 30, "speed_km_per_s": 3.1, "lifetime_ps": 28, "percent_of_heat": 2.3}, {"branch": 3, "at": "q = (0, 1/7, 0)", "equivalent_wavevectors": 2, "frequency_cm-1": 19, "speed_km_per_s": 3.3, "lifetime_ps": 50, "percent_of_heat": 1.7}, {"branch": 1, "at": "q = (1/9, 1/7, 1/11)", "equivalent_wavevectors": 8, "frequency_cm-1": 18, "speed_km_per_s": 2.0, "lifetime_ps": 46, "percent_of_heat": 1.6}, {"branch": 3, "at": "q = (1/9, 0, 1/11)", "equivalent_wavevectors": 4, "frequency_cm-1": 24, "speed_km_per_s": 3.3, "lifetime_ps": 30, "percent_of_heat": 1.5}, {"branch": 3, "at": "q = (1/9, 0, 0)", "equivalent_wavevectors": 2, "frequency_cm-1": 19, "speed_km_per_s": 3.9, "lifetime_ps": 39, "percent_of_heat": 1.4}, {"branch": 3, "at": "q = (2/9, 1/7, 1/11)", "equivalent_wavevectors": 8, "frequency_cm-1": 42, "speed_km_per_s": 3.1, "lifetime_ps": 18, "percent_of_heat": 1.3}, {"branch": 3, "at": "q = (1/9, 2/7, 1/11)", "equivalent_wavevectors": 8, "frequency_cm-1": 43, "speed_km_per_s": 2.8, "lifetime_ps": 21, "percent_of_heat": 1.2}], "heat_capacity_weighted_anharmonic_linewidth_percent_of_frequency": 5.8, "that_linewidth_without_four_phonon_scattering_percent": 2.5, "cubic_forces_at_classical_thermal_displacements_percent_of_harmonic": 27, "four_phonon_percent_of_heat_carrying_phonons_scattering": 18, "tunnelling_percent_of_conductivity": 3}, "ground_state": {"method": "r²SCAN", "program": "dft", "energy_above_hull_meV_per_atom": 5, "magnetic_order": "none"}, "notes_on_the_results": {"notes": ["The conductivity would be 24% higher without four-phonon scattering, and unchanged in the relaxation-time approximation.", "Our own correction for the longest sound waves, which phono3py's mesh samples poorly, gives 9% of the conductivity.", "The grains' walls are taken to scatter every phonon. The conductivity in grains includes 0.07 W/(m K) of tunnelling, which was calculated again with the walls' scattering added to the modes' widths. The values by axis within one grain include tunnelling.", "Tunnelling isn't calculated again for the mean values without four-phonon scattering and with one isotope of each element, but is held at 0.07 W/(m K).", "By the fitted force constants, the lowest optical mode at Γ is 69 cm⁻¹, with 54% of its kinetic energy on Te and 41% on Cu (25% on Cu2 and 16% on Cu1); and the lowest mode of the waves that double the cell, at q = (0, 0, 1/2), is 36 cm⁻¹, moving the atoms mostly along b, with 45% of its kinetic energy on Te, 26% on Cu (25% on Cu2) and 23% on Ta. Under 40 cm⁻¹ the fit can be off by tens of cm⁻¹, and can hide a weak instability. A mode can be low because its atoms are heavy, so these shares needn't show which atom is held most loosely.", "At 600 K its phonons are strongly damped. Heat then also shifts their frequencies, which is left out, and can change the value by a third or more.", "A separate calculation of its harmonic spectrum, by frozen waves, found no imaginary mode at its own wavevectors."]}, "run_times": {"this_property": ["Drawing of randomly displaced supercells: 1 s on 4 vCPUs (AMD EPYC).", "r²SCAN single point, 62 runs: from 7 s (32 atoms, 12 k-points) to 17 s (40 atoms, 12 k-points) on 16 vCPUs (AMD EPYC), summing to 12 min.", "r²SCAN single point, 120 runs: from 11 s (24 atoms, 9 k-points) to 31 s (40 atoms, 6 k-points) on 4 vCPUs (AMD EPYC), summing to 41 min.", "r²SCAN DFPT permittivity and Born charges with their ground state (8 atoms, 96 k-points, further k-points of its own for the field's response): 24 s on 16 vCPUs (AMD EPYC).", "phono3py and FourPhonon, phonon Boltzmann transport with three-phonon scattering and randomly sampled four-phonon processes, after a fit of force constants to given forces (8 atoms, 1,386 three-phonon q-points): 3.3 min on 16 vCPUs (AMD EPYC).", "Together these used 7.0 vCPU-hours."]}}